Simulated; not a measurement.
{"formula": "Ag4CdSi2S7", "space_group": "Cc", "property": "point defect", "of": {"defect": "Al on Si's site", "site": ["Si", "4a", 0.3457, 0.3276, 0.7883]}, "method": {"name": "r²SCAN supercell at one k-point, searched from several starting structures in PBEsol, corrected for its size, and set against HSE06's band edges", "program": "VASP 6.6.1, with our DFT code for the band edges and the permittivity, and pydefect 0.10.1 for the correction", "known_error": "Twenty-four acceptors' levels were 0.26 eV from measured ones on average, and mostly too deep; formation energies were 0.5 eV off for Schottky and Frenkel pairs, nearly all in halides, and a like calculation of neutral oxygen vacancies was 0.8 eV off."}, "notes": ["Charges from +1 to −1 were calculated, in a supercell of 84 atoms whose images lie 10.6 Å apart. There, at one mean-value k-point, away from Γ, VASP relaxed eleven defect structures with PBEsol, and then, with r²SCAN, the best at each charge that the defect held. A relaxation stops, often at its first step in the second functional, once it is predicted to gain under 4 meV more in the first or 8 meV in the second, and that gain is counted. One that runs out of steps may have up to 50 meV left. The size correction (after Kumagai and Oba) uses a static permittivity of 9.4 to 9.5 by axis. Of two sites it is on the one that is lowest at a charge of −1, by 0.31 eV in PBEsol. Its other charges were started only there, and on another site its levels may differ.", "Only the nearest neighbours are listed, so longer bonds may be left out.", "The remaining notes are on the crystal's structure and ground state.", "r²SCAN puts Cu's and Ag's filled d levels too high, so such a compound's gap is typically 0.6 to 1.1 eV too narrow, and can close."], "values": {"host_band_gap_eV": 2.38, "stable_charges": [0, -1], "transition_levels": [{"charges": "0/-1", "above_valence_band_eV": 0.18, "below_conduction_band_eV": 2.2, "kind": "shallow acceptor"}], "formation_energy_with_fermi_level_at_valence_band_top_eV": {"+1": 1.45, "0": 0.97, "-1": 1.15}, "formation_energy_with_fermi_level_in_mid_gap_eV": -0.04, "growth_for_these_energies": {"favours_the_defect": "most", "chemical_potentials_from_elements_at_0_K_eV": {"Al": -3.37, "Si": -2.28}, "in_equilibrium_with": ["elemental S", "solid SiS₂ from the Materials Project", "solid Ag₁₀Si₃S₁₁ from the Materials Project", "solid AgAlS₂ from the Materials Project"]}}, "structure": {"cell": {"a": 17.219, "b": 6.712, "c": 10.566, "beta": 93.35}, "sites": [["Ag", "4a", 0, 0.1034, 0], ["Ag", "4a", 0.0675, 0.2875, 0.3618], ["Ag", "4a", 0.219, 0.3033, 0.077], ["Ag", "4a", 0.2705, 0.1688, 0.46], ["Cd", "4a", 0.426, 0.1659, 0.1719], ["Si", "4a", 0.1362, 0.1856, 0.7157], ["Si", "4a", 0.3457, 0.3276, 0.7883], ["S", "4a", 0.0475, 0.3237, 0.8185], ["S", "4a", 0.1088, 0.1121, 0.1717], ["S", "4a", 0.1591, 0.3472, 0.5535], ["S", "4a", 0.2416, 0.1769, 0.8528], ["S", "4a", 0.3173, 0.3661, 0.2633], ["S", "4a", 0.3861, 0.1952, 0.6218], ["S", "4a", 0.4312, 0.2795, 0.9381]], "relaxed_in": "r²SCAN", "starting_structure": "a guess, made by putting other elements into another crystal's structure, and relaxing or resizing it with learned potentials"}, "ground_state": {"method": "r²SCAN", "program": "our DFT code", "energy_above_hull_meV_per_atom": 5, "magnetic_order": "none"}, "notes_on_the_results": {"notes": ["Aligned by the mean electrostatic potential, HSE06's valence-band top lies 0.50 eV below r²SCAN's, and its conduction-band bottom 0.19 eV above r²SCAN's, whose gap is 1.69 eV with the supercell's settings. Unless it is said below, a deep level stays put while those edges move, so its depth changes by that edge's shift.", "The level (0/−1) is shallow: no deeper state of its hole was found by a search that began in PBEsol, and a hydrogen-like model with a calculated band mass of 1.2 free-electron masses binds it by roughly 0.18 eV. No positive state was found to be stable in the gap (though the crossing (+1/−1) lies only 0.15 eV inside the valence band).", "At a charge of −1, it has 4 S at 2.23 to 2.31 Å, where Si had 4 S at 2.12 to 2.20 Å.", "At a charge of +1 it or the atoms near it can rearrange, but the best such structure that was found misses being stable by 0.48 eV where it comes nearest: it has 4 S at 2.16 to 2.28 Å, where Si had 4 S at 2.12 to 2.20 Å, and lies 0.4 Å off the site, and one Cd atom has moved 0.9 Å away from the defect's site, and two S have formed a bond of 2.16 Å.", "These energies put the crystal 5 meV per atom above its competing phases of other formulas, which is within the functional's error, so it is taken as level with them, which narrows the chemical potentials' range or fixes them.", "With the Fermi level less than 1.23 eV below the conduction-band bottom its energy is below zero, so it would form until it had pushed the Fermi level back."]}, "run_times": {"this_property": ["Our DFT code, r²SCAN single point (28 atoms, 24 k-points): 44 s on 4 vCPUs (AMD EPYC).", "Our DFT code, HSE06 single point with band energies (28 atoms, 30 k-points, bands at 2 k-points): 7.4 min on 32 vCPUs (AMD EPYC).", "Our DFT code, r²SCAN single point with band energies (28 atoms, 36 k-points, bands at 4 k-points): 16 s on 16 vCPUs (AMD EPYC).", "Our DFT code, r²SCAN DFPT Γ-point phonons, permittivity and Born charges with their ground state (28 atoms, 24 k-points, further k-points of its own for the field's response): 5.5 min on 16 vCPUs (AMD EPYC).", "pydefect, finite-size charge corrections, 13 runs: 2 to 3 s each on 4 vCPUs, summing to 27 s.", "Its runs, timed or not, include those on the perfect crystal, and any on an element, but not those behind its hull of competing phases."]}}